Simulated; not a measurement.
{"formula": "Ba2Tb2Co4O11", "space_group": "P2", "property": "relaxed structure and formation energy", "method": {"name": "r²SCAN+U (U = 2.3 eV on Co)", "program": "our DFT code", "known_error": "On oxides and halides with a U in our tests, it missed measured formation enthalpies by 0.03 eV per atom and volumes by 1% on average. Its competing phases and elements may have used any of our builds. Put on one zero, their energies agreed within 0.13 meV per atom in nine of ten, but about one magnetic run in fifty ended in another state."}, "notes": ["A learned potential took the relaxation's first steps, and DFT finished it. No distortion of lower symmetry was looked for, except any that an order of spins or orbitals brings, so the crystal may be unstable against one.", "The hull is built from a list of measured and predicted phases of these elements, in the same method. Most of those were relaxed by a learned potential and then loosely by DFT, which in a few left the potential's cell as it was.", "The energies of the metals with a U, and of O₂, F₂ and Cl₂, each have a shift that is fitted to measured formation enthalpies.", "The states at the Fermi level are averaged over about 0.1 eV.", "A label such as Ba1 counts that element's sites, in the structure's order.", "The formation energy is relative to bcc Ba, hcp Tb (taken without spin, though weak 5d moments would lower that metal by about 20 meV per atom in r²SCAN with 4f frozen), Co's fitted energy and O₂'s fitted energy.", "Tb is calculated as trivalent, with its 4f electrons held in the core, so their moment and levels are left out. Its PAW file is pslibrary's, regenerated with an added f projector that was set by agreement with VASP.", "Holding 4f in the core leaves false steps in formation energy from one lanthanide to the next. In our tests against measurement, and relative to La₂O₃, the sesquioxides in plain r²SCAN are bound too weakly by 0.4 eV for each Pr, 0.25 for Nd and 0.1 for Sm, and too strongly by up to 0.1 for Tb to Er and 0.2 for Tm. Gd's and Lu's, with 4f in the valence, are 0.15 and 0.2 too weak on that scale. The steps are smaller in alloys. The energy above the hull mostly cancels these steps. A frozen 4f shell overstates the lanthanides' contraction.", "r²SCAN+U can choose the wrong magnetic order, or give one to a crystal that really has none.", "With a U, an order of the d orbitals can distort a crystal far more than it really does."], "caution": "Some of these results are doubtful; see the notes after them.", "values": {"formation_energy_eV_per_atom": -2.294, "energy_above_hull_meV_per_atom": 63, "band_gap_eV": 0.0, "states_at_fermi_level_per_eV_per_atom": 0.08, "unenhanced_sommerfeld_coefficient_mJ_per_K2_per_mol_of_atoms": 0.19, "density_g_per_cm3": 7.32, "volume_Å3_per_atom": 11.99, "magnetic_order_without_4f_moments": "ferrimagnetic", "kind_of_order_is_decided_in_this_method": true, "net_moment_without_4f_moments_μB_per_formula_unit": 1.19, "dimensions_of_bonding": 3, "is_polar": false, "nearest_neighbours_Å": {"Co–O": 1.83, "Tb–O": 2.44, "Ba–O": 2.72}, "neighbours": {"Ba1 and Ba2": "12 O at 2.72 to 3.10 Å [BaO₁₂ cuboctahedron]", "Tb1 and Tb2": "10 O at 2.44 to 2.70 Å", "Co1 and Co2": "6 O at 1.87 to 2.19 Å [CoO₆ octahedron, uneven bonds, angles 79 to 102°]", "Co3": "5 O at 1.83 to 1.95 Å [CoO₅ square pyramid]", "Co4": "5 O at 1.86 to 2.07 Å [CoO₅ square pyramid]", "O1, O2 and O5": "2 Co at 1.91 to 2.07 Å (178 to 179° apart) and 4 Ba at 2.72 to 2.77 Å", "O3 and O4": "2 Co at 1.87 to 1.88 Å (179 to 180° apart) and 4 Tb at 2.61 to 2.63 Å", "O6, O7, O10 and O13": "2 Co at 1.92 to 1.98 Å (157 to 170° apart), 2 Tb at 2.45 to 2.70 Å and 2 Ba at 2.87 to 3.10 Å", "O8, O9, O11 and O12": "2 Co (1 at 1.83 to 1.88 and 1 at 2.10 to 2.19 Å) (154 to 167° apart), 2 Tb at 2.44 to 2.47 Å and 2 Ba at 2.89 to 3.07 Å"}, "shortest_distances_of_other_pairs_Å": {"Tb–Co": 3.2, "Ba–Co": 3.33, "Tb–Tb": 3.56, "Co–Co": 3.59, "Ba–Tb": 3.71, "Ba–Ba": 3.83}, "lowest_mixture_of_other_formulas": [{"formula": "Ba8Co7O21", "space_group": "Cc", "share_of_atoms": 0.271, "formation_energy_eV_per_atom": -2.042, "structure_is_from": "the Materials Project"}, {"formula": "Co3O4", "space_group": "Fd-3m", "share_of_atoms": 0.263, "formation_energy_eV_per_atom": -1.309, "structure_is_from": "the Materials Project"}, {"formula": "Tb2O3", "space_group": "Ia-3", "share_of_atoms": 0.263, "formation_energy_eV_per_atom": -3.96, "structure_is_from": "the Materials Project"}, {"formula": "Ba2Co2O5", "space_group": "P2_1", "share_of_atoms": 0.203, "formation_energy_eV_per_atom": -2.057, "structure_is_from": "our own calculations"}], "energy_above_that_mixture_meV_per_atom": 63}, "measured": ["Measured at an unlisted temperature, in space group Pmmm: a = 3.868 Å, b = 7.513 Å and c = 7.814 Å (Kusuya et al., Journal of the Physical Society of Japan 70, 3577, 2001; COD 1526799). The relaxed volume is 0.3% larger. The relaxed crystal is less symmetric than the measured one: its cell's shape differs by strains of up to 1.2%, and its atoms are displaced by up to 0.17 Å. The measured crystal has half as many atoms in its primitive cell.", "Measured on Ba2Tb2Co4O11 (Pmmm): volume 11.95 Å³/atom (diffraction)."], "structure": {"cell": {"a": 7.566, "b": 3.828, "c": 15.737, "beta": 90.6}, "sites": [["Ba", "2e", 0.0029, 0, 0.373], ["Ba", "2e", 0.0049, 0.9975, 0.1256], ["Tb", "2e", 0.4929, 0.9995, 0.387], ["Tb", "2e", 0.4976, 0.9978, 0.8859], ["Co", "2e", 0.2522, 0.4996, 0.5011], ["Co", "2e", 0.253, 0.4967, 0.0002], ["Co", "2e", 0.2557, 0.4984, 0.7497], ["Co", "2e", 0.2699, 0.4938, 0.25], ["O", "1a", 0, 0.4995, 0], ["O", "1b", 0, 0.5022, 0.5], ["O", "1c", 0.5, 0.4938, 0], ["O", "1d", 0.5, 0.4992, 0.5], ["O", "2e", 0.0038, 0.5025, 0.7506], ["O", "2e", 0.2756, 0.9968, 0.9988], ["O", "2e", 0.2757, 0.9992, 0.5016], ["O", "2e", 0.292, 0.4945, 0.3689], ["O", "2e", 0.2973, 0.497, 0.8664], ["O", "2e", 0.3038, 0.9985, 0.7532], ["O", "2e", 0.3047, 0.4975, 0.1334], ["O", "2e", 0.3133, 0.4989, 0.6371], ["O", "2e", 0.3223, 0.9995, 0.2515]], "relaxed_in": "r²SCAN+U (U = 2.3 eV on Co)", "before_relaxation": {"source": "a measured one from the Crystallography Open Database", "space_group": "Pmmm", "cell": {"a": 3.868, "b": 7.513, "c": 7.814}, "sites": [["Ba", "2q", 0, 0, 0.2504], ["Tb", "2r", 0, 0.5, 0.2269], ["Co", "2o", 0.5, 0.2517, 0], ["Co", "2p", 0.5, 0.2557, 0.5], ["O", "1b", 0.5, 0, 0], ["O", "1d", 0.5, 0, 0.5], ["O", "1f", 0.5, 0.5, 0], ["O", "2m", 0, 0.275, 0], ["O", "2n", 0, 0.305, 0.5], ["O", "4v", 0.5, 0.296, 0.261]]}}, "notes_on_the_results": {"notes": ["The crystal's structure is within 0.1 Å of space group P2/m.", "The crystal's relaxation began in space group Pmmm with 19 atoms in the primitive cell, and didn't keep that symmetry.", "Through its 12 O, each Ba shares faces with 4 Ba, 2 Tb and 8 Co, and corners with 4 Ba and 8 Tb. Through its 10 O, each Tb shares faces with 2 Ba, 3 Tb and 4 Co, edges with 1 Tb and 4 Co, and corners with 8 Ba and 2 Tb. Through their 6 O, Co1 and Co2 each share faces with 4 Ba and 4 Tb, and corners with 6 Co (Co–O–Co 154 to 180°). Through their 5 O, Co3 and Co4 each share faces with 4 Ba, edges with 4 Tb, and corners with 5 Co (Co–O–Co 154 to 178°).", "Another structure of this formula, a measured one (COD 1526799) in space group Pmmm, lies 10 meV per atom above the crystal.", "Occupations of the d shells' natural orbitals, out of 1 for each spin, with U = 2.3 eV on Co: Co2, majority 1.00 × 3, 0.94, 0.74 and minority 0.99, 0.98, 0.25, 0.15, 0.12; Co1, majority 1.00 × 2, 0.99, 0.94, 0.74 and minority 0.99, 0.98, 0.24, 0.15, 0.12; Co3, majority 1.00 × 2, 0.99, 0.98, 0.85 and minority 0.99, 0.43, 0.38, 0.20, 0.17; Co4, majority 1.00, 0.99, 0.98, 0.97, 0.69 and minority 0.99 × 2, 0.30, 0.15, 0.11.", "The electrons with a U may settle in several states, and this is the lowest that a search found in this cell. The orbitals with a U have less symmetry than the starting structure, and the atoms were free to follow.", "The crystal comes out as a metal with its U, which suits insulators: a U favours moments, and an order of charges or orbitals that would open a gap can be missed."]}, "run_times": {"relaxation_and_ground_state": ["The learned potential PET-OMat, first guess at the structure, which DFT may not use (19 atoms): 14 s on 4 vCPUs (AMD EPYC).", "Our DFT code, r²SCAN+U single point, 12 runs: from 24 s (19 atoms, 54 k-points, spin-polarised) to 79 s (19 atoms, 48 k-points, spin-polarised) on 4 vCPUs (AMD EPYC), summing to 10 min.", "Our DFT code, r²SCAN+U single point, 46 runs (spin-polarised, light settings): from 26 s (19 atoms, 108 k-points) to 6.9 min (38 atoms, 72 k-points) on 16 vCPUs, summing to 73 min.", "Our DFT code, r²SCAN+U search for the lowest filling of the orbitals, 4 runs (spin-polarised, light settings): from 6.4 min to 9.8 min (both of those: 19 atoms, 12 k-points) on 4 vCPUs (AMD EPYC), summing to 34 min.", "Our DFT code, r²SCAN+U relaxation, 14 runs (spin-polarised): from 1.8 min (19 atoms, 400 k-points, 3 steps) to 30 min (38 atoms, 200 k-points, 17 steps) on 16 vCPUs (AMD EPYC), summing to 1.7 h.", "Our DFT code, r²SCAN+U single point, 4 runs (spin-polarised, light settings): from 75 s to 5.0 min (both of those: 38 atoms, 72 k-points) on 16 vCPUs (AMD EPYC), summing to 12 min.", "Our DFT code, r²SCAN+U relaxation, with its SCF unconverged (38 atoms, 200 k-points, spin-polarised): 34 min on 16 vCPUs (AMD EPYC).", "Our DFT code, r²SCAN+U relaxation, unfinished (38 atoms, 200 k-points, spin-polarised): 5.0 h on 32 vCPUs (AMD EPYC).", "Our DFT code, r²SCAN+U single point with band energies (38 atoms, 200 k-points, bands at 148 k-points, spin-polarised): 5.3 min on 16 vCPUs (AMD EPYC).", "Together these used 224 vCPU-hours."]}}